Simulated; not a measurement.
{"formula": "Bi2O2Te", "space_group": "I4/mmm", "property": "Bader charges", "method": {"name": "r²SCAN, with Bader's analysis of the density", "program": "our DFT code", "known_error": "In our tests on over 100 crystals, our DFT code's and VASP's mean charges of an element differed by 0.01 e in the median, and by about 0.3 e at most, in perchlorates, where our DFT code's match a calculation with all the electrons."}, "notes": ["A Bader charge is not an oxidation state: in a salt it's usually smaller, and in an alloy it also counts how the atoms share the space.", "Our own script averages the atoms' charges, and gives any maximum of the density on a bond between two like atoms of a non-metal or metalloid to those atoms.", "The values leave out spin–orbit coupling.", "The remaining notes are on the crystal's structure and ground state.", "Without spin–orbit coupling, the gap in r²SCAN of a compound of Pb, Bi or Po can be far wider than the real one, as it is in PbTe and Bi₂Te₃.", "With spin–orbit coupling a gap in r²SCAN is usually too narrow, so it needn't be nearer the real one than the gap without."], "structure": {"cell": {"a": 3.989, "c": 12.79}, "sites": [["Bi", "4e", 0, 0, 0.3458], ["O", "4d", 0, 0.5, 0.25], ["Te", "2a", 0, 0, 0]], "relaxed_in": "r²SCAN", "starting_structure": "a calculated one from the Materials Project"}, "values": {"mean_charges_e": {"Bi": 1.69, "O": -1.24, "Te": -0.9}, "mean_basin_volumes_Å3": {"Bi": 19.8, "O": 12.8, "Te": 36.7}}, "ground_state": {"method": "r²SCAN", "program": "our DFT code", "energy_above_hull_meV_per_atom": 0, "magnetic_order": "none"}, "run_times": {"this_property": ["Our DFT code, r²SCAN single point with Bader charges (5 atoms, 400 k-points): 12 s on 4 vCPUs (Intel Xeon)."]}}